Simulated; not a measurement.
{"series": "On the (111) face of a bixbyite oxide, a metal atom takes 1 hfac", "what_changes": "the compound", "about": "These values are gathered from the members' own records, and the series may have further members that aren't given here. A pair of members is compared in the methods that have both. The methods disagree on it if two put it in opposite orders, each by more than any stated margin, and it's otherwise too close to tell if one is within that margin. Signs are counted likewise. A percentage is null where the mean size is within the margin. Agreement between methods doesn't show that they're right.", "quantities": [{"quantity": "the energy to take up the last ligand from its acid, in eV", "methods_and_checks": ["A model of a step in thermal atomic layer etching. Materials and reagents are varied systematically, so this pair needn't be a known or workable etch. Each value is the energy of its equation's right side less the left, so a large positive one is a very unfavourable step. What isn't in square brackets is a gas. Each gas is the one written molecule, though some would condense or form dimers, as those of Al and Ga do strongly. Plane-wave PAW DFT, with no zero-point terms. Learned potentials proposed the structures, r²SCAN+rVV10 converged them, and any other method is a single point on those. RPBE has no dispersion term, so can put a state that dispersion binds, as it does a large adsorbed molecule, far too high. This sort missed our check against whether acetylacetone etches oxide powders continuously, a little or not at all, which tests only an order. Over 9 cases, the energy of an atom's whole removal from one flat face in r²SCAN+rVV10 put 7 of 20 like pairs (35%) in the measured order, where the mark was 75% and chance gives 50%. So these energies alone don't tell which oxides an acid etches. No other acid was tested. Split afterwards, 4 of 6 pairs of one valence were right, but only 3 of the other 14. The likely reason is that these energies lack the entropy of the gas that is used up, and so favour a metal that takes more ligands. With two or more ligands on the atom, one search alone can miss a far lower form. "], "members": [{"member": "In₂O₃", "note": "[surface] + Hhfac → [In with 1 hfac, 1 H]. hfac is hexafluoroacetylacetonate. By DFT, the surface with 1 hfac on its In atom and 1 H on its O atoms is metastable by about 0.4 eV.", "r²SCAN+rVV10": -2.7, "HSE06-D3(BJ)": -2.41, "rev-vdW-DF2": -1.92, "RPBE": -0.27, "ωB97M-V": -2.8}, {"member": "Sc₂O₃", "note": "[surface] + Hhfac → [Sc with 1 hfac, 1 H]. hfac is hexafluoroacetylacetonate. By a learned potential, the surface with 1 hfac on its Sc atom and 1 H on its O atoms is metastable by about 0.4 eV.", "r²SCAN+rVV10": -2.84, "HSE06-D3(BJ)": -2.74, "rev-vdW-DF2": -2.31, "RPBE": -0.81, "ωB97M-V": -2.94}, {"member": "Y₂O₃", "note": "[surface] + Hhfac → [Y with 1 hfac, 1 H]. hfac is hexafluoroacetylacetonate. By a learned potential, the surface with 1 hfac on its Y atom and 1 H on its O atoms is metastable by about 0.5 eV.", "r²SCAN+rVV10": -3.72, "HSE06-D3(BJ)": -3.53, "rev-vdW-DF2": -3.17, "RPBE": -1.63, "ωB97M-V": -3.88}], "agreement": {"margin": 0.03, "all methods but RPBE": {"on_each_member's_sign": {"agree": 3, "disagree": 0}, "on_each_pair's_order": {"agree": 3, "disagree": 0}}, "all methods": {"on_each_member's_sign": {"agree": 3, "disagree": 0}, "on_each_pair's_order": {"agree": 3, "disagree": 0}}, "HSE06-D3(BJ) against r²SCAN+rVV10": {"on_each_member's_sign": {"agree": 3, "disagree": 0}, "on_each_pair's_order": {"agree": 3, "disagree": 0}, "mean_difference": 0.193, "mean_absolute_difference_as_percent_of_the_mean_size": 6.3, "mean_absolute_difference_in_changes_between_members_as_percent_of_their_mean_size": 18.6}, "rev-vdW-DF2 against r²SCAN+rVV10": {"on_each_member's_sign": {"agree": 3, "disagree": 0}, "on_each_pair's_order": {"agree": 3, "disagree": 0}, "mean_difference": 0.62, "mean_absolute_difference_as_percent_of_the_mean_size": 20.1, "mean_absolute_difference_in_changes_between_members_as_percent_of_their_mean_size": 24.5}, "ωB97M-V against r²SCAN+rVV10": {"on_each_member's_sign": {"agree": 3, "disagree": 0}, "on_each_pair's_order": {"agree": 3, "disagree": 0}, "mean_difference": -0.12, "mean_absolute_difference_as_percent_of_the_mean_size": 3.9, "mean_absolute_difference_in_changes_between_members_as_percent_of_their_mean_size": 5.9}, "RPBE against r²SCAN+rVV10": {"on_each_member's_sign": {"agree": 3, "disagree": 0}, "on_each_pair's_order": {"agree": 3, "disagree": 0}, "mean_difference": 2.18, "mean_absolute_difference_as_percent_of_the_mean_size": 70.7, "mean_absolute_difference_in_changes_between_members_as_percent_of_their_mean_size": 39.2}}}]}